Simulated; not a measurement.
{"formula": "Sb8S9", "space_group": "R-3m", "property": "relaxed structure and formation energy", "method": {"name": "r²SCAN+rVV10", "program": "dft", "known_error": "On layered crystals in our tests, it missed measured formation enthalpies by 0.08 eV per atom and volumes by 1.9% on average. Its competing phases and elements may have used any of our builds. Put on one zero, their energies agreed within 0.13 meV per atom in nine of ten, but about one magnetic run in fifty ended in another state."}, "notes": ["The values with spin–orbit coupling rest on a further run, with no atom moved. All the others leave it out.", "The hull is built from a list of measured and predicted phases of these elements, in the same method. Most of those were relaxed by a learned potential and then loosely by DFT, which in a few left the potential's cell as it was.", "A label such as Sb1 counts that element's sites, in the structure's order.", "The formation energy is relative to rhombohedral Sb and orthorhombic S₈."], "caution": "Some of these results are doubtful; see the notes after them.", "values": {"formation_energy_eV_per_atom": -0.203, "energy_above_hull_meV_per_atom": 79, "cohesive_energy_eV_per_atom": 3.15, "band_gap_eV": 0.0, "states_at_fermi_level_per_eV_per_atom": 0.03, "unenhanced_sommerfeld_coefficient_mJ_per_K2_per_mol_of_atoms": 0.06, "density_g_per_cm3": 4.85, "volume_Å3_per_atom": 25.42, "magnetic_order": "none", "formation_energy_with_spin_orbit_eV_per_atom": -0.193, "band_gap_with_spin_orbit_eV": 0.0, "states_at_fermi_level_with_spin_orbit_per_eV_per_atom": 0.04, "dimensions_of_bonding": 2, "is_polar": false, "nearest_neighbours_Å": {"Sb–S": 2.67, "Sb–Sb": 2.83}, "neighbours": {"Sb1, Sb3 and Sb4": "6 S at 2.67 to 2.90 Å [SbS₆ octahedron, angles 85 to 95°]", "Sb2": "3 Sb at 2.83 Å [trigonal pyramid]", "S1 and S3": "6 Sb at 2.88 to 2.90 Å", "S2, S4 and S5": "3 Sb at 2.67 to 2.68 Å"}, "lowest_mixture_of_other_formulas": [{"formula": "Sb2S3", "space_group": "Pnma", "share_of_atoms": 0.882, "formation_energy_eV_per_atom": -0.319, "structure_is_from": "the Materials Project"}, {"formula": "Sb", "share_of_atoms": 0.118}], "energy_above_that_mixture_meV_per_atom": 79}, "structure": {"cell": {"a": 3.933, "c": 96.807}, "sites": [["Sb", "6c", 0, 0, 0.1132], ["Sb", "6c", 0, 0, 0.1754], ["Sb", "6c", 0, 0, 0.3518], ["Sb", "6c", 0, 0, 0.4096], ["S", "3a", 0, 0, 0], ["S", "6c", 0, 0, 0.0619], ["S", "6c", 0, 0, 0.2384], ["S", "6c", 0, 0, 0.3003], ["S", "6c", 0, 0, 0.4612]], "relaxed_in": "r²SCAN+rVV10", "before_relaxation": {"source": "a guess, made by putting other elements into another crystal's structure, and relaxing or resizing it with learned potentials", "space_group": "R-3m", "cell": {"a": 3.915, "c": 105.186}, "sites": [["Sb", "6c", 0, 0, 0.1073], ["Sb", "6c", 0, 0, 0.1749], ["Sb", "6c", 0, 0, 0.3506], ["Sb", "6c", 0, 0, 0.406], ["S", "3a", 0, 0, 0], ["S", "6c", 0, 0, 0.0591], ["S", "6c", 0, 0, 0.2432], ["S", "6c", 0, 0, 0.3026], ["S", "6c", 0, 0, 0.4542]]}}, "notes_on_the_results": {"notes": ["DFT reaches this structure both by itself and after a learned potential has taken the relaxation's first steps. Its relaxation looked for no distortion of lower symmetry, except any that an order of spins or orbitals brings. A separate calculation of its harmonic phonons, in the same method, gave an imaginary mode. That may mean that the crystal would distort at 0 K, but in a metal or a magnet it can also be only an error of that calculation. These values are for the structure as given.", "The states at the Fermi level are averaged over about 0.1 eV. Its bands overlap so little that this average may be what gives it most of them, so they and the Sommerfeld coefficient are only rough.", "The crystal's relaxation moved far from the starting structure.", "Through their 6 S, Sb1, Sb3 and Sb4 each share edges with 9 Sb, and corners with 3 Sb (Sb–S–Sb 179 to 180°).", "The strongest bonds, judged by their lengths, form layers, and the shortest contact between those is S–S at 3.60 Å.", "Another structure of this formula, one built by analogy with a form of As₈S₉, in space group P2/c, made of separate Sb₄S₄ and Sb₄S₅ groups, lies 40 meV per atom below the crystal. That structure has a formation energy of −0.242 eV per atom and 28.4 Å³ per atom, and is listed with 34 atoms in its primitive cell. On its own mesh of k-points, that structure's gap is 1.4 eV in r²SCAN+rVV10.", "No moments survive from a start with parallel spins.", "Any gap is under 0.05 eV, as the valence and conduction bands touch or nearly do.", "With spin–orbit coupling it has no gap, as the valence and conduction bands touch. Without it there is none, as they overlap by at least 0.02 eV.", "Its bands, in r²SCAN+rVV10, touch or overlap only slightly, and that functional can close a real gap."]}, "run_times": {"relaxation_and_ground_state": ["The learned potential PET-MAD, first guess at the structure, which DFT may not use (17 atoms): 14 s on 4 vCPUs (Intel Xeon).", "r²SCAN+rVV10 single point, 3 runs (17 atoms, 49 k-points, spin-polarised): from 7 s to 9 s (light settings) on 16 vCPUs (AMD EPYC), summing to 24 s.", "r²SCAN+rVV10 single point (17 atoms, 49 k-points, light settings): 8 s on 4 vCPUs (AMD EPYC).", "r²SCAN+rVV10 relaxation, 4 runs (17 atoms): from 5 s (49 k-points, 2 steps) to 19 s (100 k-points, 8 steps) on 16 vCPUs (AMD EPYC), summing to 46 s.", "r²SCAN+rVV10 single point with band energies, 4 runs (17 atoms, 64 k-points): from 8 s (bands at 11 k-points) to 27 s (bands at 229 k-points) on 16 vCPUs (AMD EPYC), summing to 54 s.", "r²SCAN+rVV10 single point with density of states (17 atoms, 64 k-points, 512-point k-mesh for the density of states): 19 s on 16 vCPUs (AMD EPYC).", "r²SCAN+rVV10+SOC single point with density of states (17 atoms, 64 k-points, 512-point k-mesh for the density of states): 2.8 min on 16 vCPUs (AMD EPYC).", "r²SCAN+rVV10+SOC single point with band energies (17 atoms, 64 k-points, bands at 11 k-points): 19 s on 16 vCPUs (AMD EPYC).", "Together these used 89 vCPU-minutes."]}}